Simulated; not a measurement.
{"formula": "NaBrO3", "space_group": "P2_13", "property": "the elastic constants, and the bulk, shear and Young's moduli", "method": {"name": "small strains, starting from the crystal as relaxed in PBEsol", "program": "our DFT code", "run_in": "PBEsol", "as_run": ["Our DFT code strained the relaxed crystal, in PBEsol."], "in_general": "The cell is strained slightly along each independent direction, its atoms are relaxed, and the elastic constants are read from the stresses, in the ground state's own method and magnetic order. The moduli are Hill's means for a dense polycrystal at 0 K. They say how a perfect crystal gives at first, and nothing of when it yields or breaks. Our DFT code, VASP or ABINIT gives the forces and stresses, and our own scripts fit the constants to them. Outside our DFT code they also relax the atoms, and they correct VASP's stress for its cutoff."}, "notes": ["Our DFT code strained the relaxed crystal, in PBEsol."], "structure": {"cell": {"a": 6.681}, "sites": [["Na", "4a", 0.0779, 0.0779, 0.0779], ["Br", "4a", 0.4037, 0.4037, 0.4037], ["O", "12b", 0.009, 0.2161, 0.403]], "relaxed_in": "PBEsol", "starting_structure": "a measured one from the Crystallography Open Database"}, "values": {"bulk_modulus_in_GPa": 29, "shear_modulus_in_GPa": 18, "Young's_modulus_in_GPa": 44}, "notes_on_the_results": {"notes": ["Elastic constants in GPa (atoms relaxed under strains of about 1%): C₁₁ = 55.9, C₁₂ = 15.7, C₄₄ = 16.3.", "A polycrystal, by Hill's mean: bulk modulus 29.1 GPa, shear modulus 17.7 GPa, Young's modulus 44.2 GPa, Poisson's ratio 0.25."]}, "run_times": {"this_calculation": ["Our DFT code, PBEsol relaxation in a fixed cell for the elastic constants, 2 runs (20 atoms, 54 k-points): 14 s (6 steps) and 19 s (7 steps) on 16 vCPUs (AMD EPYC).", "Our DFT code, PBEsol relaxation in a fixed cell for the elastic constants (20 atoms, 54 k-points, 3 steps): 15 s on 4 vCPUs (AMD EPYC).", "Together these used 9.8 vCPU-minutes."]}}